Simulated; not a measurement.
{"formula": "YPO4", "space_group": "I4_1/amd", "property": "the gap and the moments in a hybrid functional", "method": {"name": "a hybrid functional, starting from the crystal as relaxed in r²SCAN", "program": "dft", "settings": {"hybrid": "PBE0"}, "run_in": "PBE0", "as_run": ["The DFT code calculated the crystal as relaxed in r²SCAN, with no atom moved, in PBE0, which has 25% exact exchange at every range, with the rest of exchange and correlation from PBE."], "in_general": "Bands and any moments are made self-consistent in the hybrid from the ground state's magnetic order, with atoms held and without spin–orbit coupling. The less a crystal screens, the more exact exchange it needs. In our tests against 125 nonmagnetic solids' measured gaps, HSE06 was mostly nearer where PBE0 gave under 5 eV, which averaged 0.5 too wide. PBE0 was nearer above. Beyond 6.5 eV both fell short. The DFT code gives the levels and the moments, and our own scripts find the band edges among them."}, "notes": ["The DFT code calculated the crystal as relaxed in r²SCAN, with no atom moved, in PBE0, which has 25% exact exchange at every range, with the rest of exchange and correlation from PBE."], "structure": {"origin_choice": 2, "cell": {"a": 6.904, "c": 6.026}, "sites": [["Y", "4a", 0, 0.75, 0.125], ["P", "4b", 0, 0.25, 0.375], ["O", "16h", 0, 0.0754, 0.2157]], "relaxed_in": "r²SCAN", "starting_structure": "a measured one from the Crystallography Open Database"}, "values": {"band_gap_by_PBE0_in_eV": 8.6}, "notes_on_the_results": {"notes": ["Band gap (PBE0): 8.60 eV, indirect, from Γ to a point near k = (0.36, 0.36, 0). The least direct gap is 8.79 eV, at Γ. r²SCAN's own gap is 6.59 eV, and its least direct gap is 6.79 eV. Here k is in the reciprocal axes of the conventional cell."]}, "run_times": {"this_calculation": ["PBE0 single point with band energies (12 atoms, 32 k-points, bands at 3 k-points): 14 s on 16 vCPUs (Intel Xeon)."]}}